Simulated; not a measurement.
{"material": "amorphous Al₆₀Ca₄₀ oxide", "family": "silicate glasses and oxynitrides", "design": {"base": "Al", "second": "Ca", "second_percent": 40, "third": null, "third_percent": 0, "fourth": null, "fourth_percent": 0, "nitrogen": 0}, "nominal_atomic_percent": {"Al": 26.09, "Ca": 17.39, "O": 56.52}, "method": "One cell of this glass, which learned potentials quenched from the melt and DFT then relaxed. One cell's values scatter about the glass's. Springs kept the hot anions from pairing. So fast a quench leaves more disorder than a real glass has, and the composition may really crystallise or unmix. VASP then calculated the cells in r²SCAN+rVV10 at one k-point, without spin. A cell counts as relaxed if no force is over 0.15 eV/Å. A learned potential proposes how the ions follow a strain or a field, and directions in which it slides are pinned. That can leave one cell's modulus a fifth too high. The moduli are Voigt's averages, an upper bound. Neighbours are counted within 1.32 times the cation's usual distance to its three nearest anions, and their means are over the cations. The mean bond length averages each kind of bond's median. The formation energy is from the elements' crystals and molecules, whose runs had their own cutoff and k-meshes, with no correction. The electrons' responses are plain r²SCAN's. The spectrum is of independent electrons on a finer mesh, with the empty bands raised by HSE06's shift. Tauc's line is fitted where α is 30,000 to 200,000 per cm, and no gap is given where it ends well below the cells' lowest transitions. The index is at 633 nm, from ε∞ in a finite field, with that spectrum's dispersion.", "check_against_measurements": {"summary": "Against measurements on dense films and bulk glasses of oxides and oxynitrides, this method's mean error, and its root-mean-square error in a change, were: density 1% low and 5% (45 cases); Young's modulus 18% low and 21% (29 cases); index 1% high and 3% (34 cases); dielectric constant κ 3% low and 37% (76 cases); Tauc gap 13% low and 23% (31 cases, and 1 with no value). Over amorphous materials of all sorts, they were 1% high and 2% for 50 bond lengths, and 1% high and 13% for 53 coordination numbers. No formation energy or thermal conductivity was compared.", "properties": {"density": {"bar": "met", "least_change_taken_as_resolved": "12%"}, "Young's modulus": {"bar": "missed, with an error in a change of 21% (23% among films), against a bar of 11% and 64% for predicting no change", "least_change_taken_as_resolved": "26%"}, "refractive index": {"bar": "missed, with an error in a change of 4.1% among films, against a bar of 3.5% and 19% for predicting no change", "least_change_taken_as_resolved": "7%"}, "dielectric constant κ": {"bar": "missed, with an error in a change of 37% (45% among films), against a bar of 15% and 90% for predicting no change", "least_change_taken_as_resolved": "45%"}, "Tauc gap": {"bar": "missed, with an error in a change of 23%, against a bar of 9% and 39% for predicting no change", "least_change_taken_as_resolved": "26%"}, "mean bond length": {"bar": "missed, with an error in a change of 2.7% among films, against a bar of 2% and 22% for predicting no change", "least_change_taken_as_resolved": "4%"}, "mean coordination number": {"bar": "missed, with an error in a change of 13% (15% among films), against a bar of 10% and 69% for predicting no change", "least_change_taken_as_resolved": "17%"}}}, "atoms_in_the_cell": {"Al": 26, "Ca": 17, "O": 56}, "density_g_per_cm3": 2.833, "youngs_modulus_gpa": 71.211, "mean_coordination": 4.767, "mean_bond_length_angstrom": 2.052, "formation_energy_ev_per_atom": -3.263, "static_dielectric_constant": 9.089, "refractive_index": 1.668, "tauc_gap_ev": 5.441, "bulk_modulus_gpa": 75.992, "shear_modulus_gpa": 26.496, "electronic_dielectric_constant": 2.729, "hse06_gap_between_levels_at_gamma_ev": 4.642, "failures": [], "structure_from_the_learned_potential": {"cubic_cell_side_angstrom": 11.042, "positions_angstrom": {"Al": [[6.38, 3.129, 8.414], [10.487, 2.226, 4.947], [8.419, 3.739, 10.522], [4.878, 8.856, 8.073], [0.082, 4.219, 9.775], [4.652, 7.185, 0.389], [6.732, 9.625, 0.275], [0.436, 10.277, 5.188], [6.396, 7.919, 2.578], [2.916, 0.809, 1.593], [1.953, 6.602, 8.577], [8.574, 10.822, 5.559], [4.145, 4.809, 10.021], [2.22, 3.737, 0.989], [1.347, 6.665, 5.354], [0.101, 4.744, 3.246], [3.552, 2.554, 3.461], [2.247, 1.647, 6.065], [10.954, 9.116, 8.34], [3.693, 7.207, 6.417], [8.161, 5.598, 4.439], [7.195, 1.608, 10.927], [9.337, 7.697, 6.307], [0.664, 9.859, 2.143], [7.95, 9.437, 8.299], [7.594, 2.701, 5.358]], "Ca": [[2.542, 10.046, 7.342], [2.988, 9.448, 10.734], [4.235, 1.329, 9.224], [3.067, 6.115, 2.865], [5.892, 4.488, 1.985], [6.302, 0.164, 3.027], [3.438, 9.643, 4.068], [0.866, 6.769, 0.188], [9.692, 10.205, 0.089], [6.557, 6.1, 8.169], [9.07, 1.635, 8.234], [10.536, 2.366, 1.31], [9.494, 7.988, 3.034], [4.856, 4.145, 5.638], [1.073, 1.373, 9.444], [6.421, 8.063, 5.476], [10.926, 4.515, 6.859]], "O": [[6.699, 0.27, 0.841], [2.394, 10.212, 2.029], [4.364, 8.98, 6.318], [2.589, 5.519, 9.796], [6.565, 8.416, 7.89], [5.154, 6.267, 6.228], [5.604, 9.143, 3.566], [10.547, 3.074, 3.415], [4.291, 1.076, 2.739], [8.672, 9.051, 5.246], [10.781, 6.934, 5.844], [10.729, 10.631, 9.191], [0.34, 9.284, 3.773], [1.125, 3.175, 10.8], [4.798, 3.798, 8.72], [1.241, 8.233, 9.135], [9.673, 5.698, 3.482], [10.925, 8.556, 1.207], [3.568, 2.324, 5.184], [10.75, 3.021, 8.567], [1.313, 5.259, 4.37], [0.445, 9.457, 6.715], [1.189, 4.987, 1.785], [2.527, 1.228, 7.741], [0.313, 5.704, 8.863], [5.209, 8.83, 0.114], [10.901, 0.255, 1.566], [9.857, 4.54, 10.995], [7.816, 9.758, 9.976], [2.227, 2.385, 2.202], [7.711, 4.147, 8.963], [2.016, 0.03, 5.274], [8.179, 10.827, 7.259], [2.183, 6.189, 6.845], [7.109, 3.253, 0.588], [10.184, 0.453, 5.115], [6.49, 2.91, 6.698], [7.598, 8.813, 1.611], [2.892, 0.749, 10.906], [0.85, 2.629, 5.854], [7.361, 6.944, 3.641], [7.543, 0.994, 4.727], [9.351, 8.345, 7.99], [5.305, 6.696, 1.955], [3.894, 4.03, 0.561], [5.358, 6.076, 10.257], [3.69, 7.551, 8.253], [7.21, 4.088, 4.301], [6.503, 1.633, 9.315], [8.17, 6.357, 6.11], [8.932, 1.89, 10.576], [2.786, 7.533, 4.781], [9.218, 2.898, 5.983], [4.211, 10.198, 8.882], [4.217, 4.163, 3.393], [2.953, 7.393, 0.805]]}}, "structure_relaxed_by_dft": {"cubic_cell_side_angstrom": 11.012, "positions_angstrom": {"Al": [[6.364, 3.11, 8.349], [10.455, 2.224, 4.95], [8.394, 3.723, 10.488], [4.88, 8.857, 8.056], [0.084, 4.209, 9.765], [4.648, 7.139, 0.371], [6.702, 9.618, 0.251], [0.437, 10.235, 5.171], [6.385, 7.9, 2.541], [2.885, 0.797, 1.616], [1.962, 6.589, 8.561], [8.551, 10.793, 5.515], [4.161, 4.782, 9.978], [2.24, 3.725, 0.985], [1.359, 6.62, 5.364], [0.13, 4.729, 3.235], [3.518, 2.552, 3.486], [2.213, 1.645, 6.085], [10.913, 9.082, 8.314], [3.693, 7.217, 6.408], [8.152, 5.578, 4.397], [7.148, 1.605, 10.885], [9.324, 7.665, 6.275], [0.677, 9.82, 2.133], [7.926, 9.424, 8.261], [7.552, 2.702, 5.31]], "Ca": [[2.536, 10.016, 7.346], [2.994, 9.416, 10.72], [4.206, 1.339, 9.222], [3.078, 6.117, 2.866], [5.904, 4.45, 2.039], [6.266, 0.172, 3.013], [3.462, 9.636, 4.079], [0.876, 6.75, 0.19], [9.666, 10.165, 0.094], [6.586, 6.086, 8.125], [9.06, 1.572, 8.244], [10.511, 2.371, 1.315], [9.458, 7.964, 2.979], [4.743, 4.163, 5.684], [1.046, 1.351, 9.456], [6.411, 8.041, 5.443], [10.799, 4.513, 6.875]], "O": [[6.61, 0.282, 0.827], [2.407, 10.155, 2.04], [4.377, 8.992, 6.299], [2.614, 5.524, 9.789], [6.556, 8.393, 7.863], [5.159, 6.274, 6.224], [5.596, 9.112, 3.541], [10.539, 3.064, 3.415], [4.247, 1.06, 2.781], [8.666, 9.017, 5.216], [10.774, 6.86, 5.899], [10.647, 10.606, 9.143], [0.315, 9.251, 3.753], [1.133, 3.169, 10.775], [4.778, 3.775, 8.66], [1.234, 8.222, 9.119], [9.68, 5.691, 3.472], [10.904, 8.534, 1.183], [3.53, 2.33, 5.209], [10.683, 3.006, 8.577], [1.353, 5.246, 4.342], [0.449, 9.415, 6.694], [1.209, 4.973, 1.773], [2.491, 1.211, 7.757], [0.323, 5.693, 8.859], [5.204, 8.784, 0.104], [10.918, 0.257, 1.526], [9.825, 4.523, 10.985], [7.792, 9.783, 9.931], [2.213, 2.384, 2.208], [7.702, 4.118, 8.91], [2.005, 0.034, 5.271], [8.143, 10.801, 7.208], [2.224, 6.147, 6.838], [7.058, 3.255, 0.559], [10.165, 0.45, 5.102], [6.431, 2.931, 6.629], [7.588, 8.814, 1.582], [2.859, 0.739, 10.897], [0.824, 2.642, 5.885], [7.362, 6.929, 3.599], [7.526, 0.995, 4.684], [9.312, 8.32, 7.956], [5.308, 6.653, 1.935], [3.915, 3.987, 0.543], [5.366, 6.057, 10.192], [3.653, 7.588, 8.234], [7.21, 4.072, 4.221], [6.495, 1.621, 9.254], [8.153, 6.327, 6.07], [8.895, 1.868, 10.575], [2.773, 7.541, 4.793], [9.168, 2.891, 5.964], [4.217, 10.197, 8.878], [4.195, 4.156, 3.408], [2.957, 7.372, 0.817]]}}, "run_times": ["melt and quench on the learned potential PET-MAD-S 1.6 (with VASP's single points, to correct its pressure), 6 runs (99 to 101 atoms): 5,315 to 8,053 s each on 4 vCPUs (AMD EPYC, Intel Xeon).", "r²SCAN+rVV10 relaxation in VASP, 6 runs (99 to 101 atoms): 225 to 572 s each on 16 vCPUs (AMD EPYC, Intel Xeon).", "r²SCAN response to a field in VASP, 4 runs (99 to 101 atoms): 1,117 to 1,870 s each on 16 vCPUs (AMD EPYC, Intel Xeon).", "r²SCAN+rVV10 force constants in VASP, 4 runs (99 to 101 atoms): 457 to 739 s each on 16 vCPUs (AMD EPYC).", "r²SCAN+rVV10 elastic constants in VASP, 6 runs (99 to 101 atoms): 640 to 1,029 s each on 16 vCPUs (AMD EPYC, Intel Xeon).", "HSE06 levels in VASP, 4 runs (99 to 101 atoms): 104 to 206 s each on 16 vCPUs (AMD EPYC, Intel Xeon).", "r²SCAN optical spectrum in VASP, 4 runs (99 to 101 atoms): 386 to 525 s each on 16 vCPUs (AMD EPYC, Intel Xeon)."]}